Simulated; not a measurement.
{"formula": "RbKCuF4", "space_group": "Cmcm", "property": "magnetic ground state among collinear orders", "method": {"name": "r²SCAN", "program": "dft", "known_error": "On oxides and halides that come out as metals without a U in our tests, it told rightly whether a magnet has a net moment or is an antiferromagnet in 25 of 44, and gave moments to 32 of 38 that have no magnetic order. Its competing phases and elements may have used any of our builds. Put on one zero, their energies agreed within 0.13 meV per atom in nine of ten, but about one magnetic run in fifty ended in another state."}, "notes": ["The moments are spins alone, and a site's is that within a sphere whose radius is about 0.4 of its atom's shortest bond.", "A label such as F1 counts that element's sites, in the structure's order.", "Without a U, r²SCAN can turn an insulating oxide or halide with moments into a metal.", "r²SCAN can give a metal moments that are too large, or that the real one lacks, and can choose the wrong order."], "caution": "Some of these results are doubtful; see the notes after them.", "values": {"magnetic_order": "ferromagnetic", "kind_of_order_is_decided_in_this_method": false, "net_moment_μB_per_formula_unit": 1.0, "magnetisation_T": 0.1, "site_moments_μB": {"Cu": 0.77, "F1": 0.06, "F2": 0.07, "F3": 0.05}, "spin_polarisation_at_fermi_level_percent": -100, "whole_band_gap_of_the_insulating_spin_eV": 4.03, "list_of_orders": [{"order": "parallel spins", "energy_meV_per_magnetic_atom": 0}, {"order": "spins opposed in none of the Cu–Cu pairs at 4.15 Å, none at 5.87 Å and all at 7.08 Å", "energy_meV_per_magnetic_atom": 0.0}, {"order": "spins opposed in half of the Cu–Cu pairs at 4.15 Å, all at 5.87 Å and half at 7.08 Å", "energy_meV_per_magnetic_atom": 6.7}, {"order": "spins opposed in half of the Cu–Cu pairs at 4.15 Å, half at 5.87 Å and half at 7.08 Å", "energy_meV_per_magnetic_atom": 8.6}, {"order": "spins opposed in all of the Cu–Cu pairs at 4.15 Å, none at 5.87 Å and all at 7.08 Å", "energy_meV_per_magnetic_atom": 13.2}]}, "structure": {"cell": {"a": 5.867, "b": 13.024, "c": 5.868}, "sites": [["Rb", "4c", 0, 0.1034, 0.25], ["K", "4c", 0, 0.3871, 0.25], ["Cu", "4c", 0, 0.7475, 0.25], ["F", "4c", 0, 0.5993, 0.25], ["F", "4c", 0, 0.8943, 0.25], ["F", "8d", 0.25, 0.25, 0]], "relaxed_in": "r²SCAN", "starting_structure": "a calculated one from the Alexandria database"}, "ground_state": {"method": "r²SCAN", "program": "dft", "energy_above_hull_meV_per_atom": 23}, "notes_on_the_results": {"notes": ["By their coarse meshes of k-points, the list's energies can be several meV off.", "The polarisation is averaged over about 0.1 eV, and is negative since it favours the minority spin.", "The magnetic order is undecided, since the lowest states are too close to rank with confidence. One of them has opposed spins and no net moment, and the values are for another. The pairs that F bridges at over 140° are Cu–F–Cu at 4.15 Å (180°).", "This is the lowest state found from ten collinear starts. The list's distances and energies, per Cu, are from rougher runs with fewer k-points, on the structure relaxed from parallel spins. With the full k-points, and relaxed only where that promised a gain, the best other state lies within 0.1 meV per Cu of it. The list leaves out further states, from +9.0 up.", "It is a half-metal, with its gap in the majority spin."]}}